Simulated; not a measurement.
{"subject": "Segregation of Th to the coincidence interface of Ir(111) with O-terminated α-quartz SiO2(0001)", "series": ["Guests at the coincidence interface of Ir(111) with O-terminated α-quartz SiO2(0001), in which the guest changes", "Th at the interfaces of Ir (fcc), in which the other material or the faces that meet changes"], "method": "Plane-wave PAW r²SCAN, at a cutoff of 570 eV, with no spin–orbit coupling, zero-point energy or entropy. The periodic cell has 146 sites and one guest for every 0.83 nm² of the interface, 9.8 Å from its images. Its size is fixed, and its second interface, whose atoms are held, is 12.7 Å away across the Ir. The learned potential PET-MAD proposed forms at the interface from 41 starts. r²SCAN relaxed 6 of those forms, mostly the likeliest to be lowest. The perfect crystal, in a cell of 108 sites, was searched likewise. The starts had the guest both on sites and in holes, and an atom that it replaces goes to the perfect crystal. A guest beside a vacancy wasn't tried, and a large one may lie lower there. Nor was it tried on the sites of the SiO2 or inside that, where it may lie lower. Relaxations ran to 0.015 eV/Å, looser than the program's default, on 6 k-points with a Gaussian smearing of 0.25 eV. Each energy is a single point on 31 k-points, at a smearing of 0.15 eV, with a search for lower electronic states, extrapolated to no smearing. In those the program solves a few k-points and interpolates to the rest, which isn't its default, and the search's trials take a coarser mesh. The other cells' meshes are about as dense. The other methods are such single points on r²SCAN's lowest structures, scaled to their own volume of Ir: PBEsol (510 eV, lengths × 0.9959) and RPBE (510 eV, lengths × 1.011). Neighbours are an element's atoms up to 1.25 times as far as its nearest. A segregation energy is a form's energy less that of the guest's lowest form in the perfect crystal, so a negative one means that the interface binds it. Whether the guest would dissolve or precipitate isn't tested.", "known_errors": "In our tests on 6 cases at interfaces, twice the area moved the lowest segregation energy by 0.04 eV on average (8% of the mean size, and at most 0.11 eV), and the change in the work of separation by 0.07 eV on average (8% of the mean size, and at most 0.18 eV). Harder searches on other potentials found a form over 0.05 eV lower, in the bulk or at the interface, in none of 20 random cases, and on the faces in 4 of 20. None of those tests had a compound wire or SiO2. ", "lab_check": "Too few measurements could be compared to pass or fail our segregation energies at interfaces. Against the only one, a loosely measured enthalpy at Al's interface with Al₂O₃, r²SCAN bound the guest too weakly, by 57% of the measured size.", "clean_interface": {"method": "r²SCAN", "surface_cells_of_wire_and_partner": [13, 4], "angle_between_their_shortest_lattice_vectors_deg": 13.9, "wire_strain_percent": 0, "partner_principal_strains_percent": [-0.4, -0.4], "wire_thickness_A": 12.7, "partner_thickness_A": 11.1, "wire_atoms_in_a_full_layer": 13, "wire_atoms_added_at_the_interface": 0, "wires_outer_layers": [{"atoms": 13, "spacing_from_the_partners_first_layer_A": 1.86}], "pairs_across_the_interface": {"Ir-O": {"shortest_A": 1.94, "within_2.48_A": {"pairs_per_nm2": 14.4, "mean_A": 2.1}}, "Ir-Si": {"shortest_A": 3.01, "within_3.02_A": {"pairs_per_nm2": 1.2, "mean_A": 3.01}}}, "work_of_parting_one_layer_within_the_wire_J_m2": 5.17, "bonds_that_the_partners_bare_face_formed_A": {"O-O": [1.6, 1.61, 1.61, 1.61]}, "partner": "Every layer of it has distorted, by 0.25 to 0.74 Å.", "found_by": "learned potentials' searches over translations and the number of the wire's atoms, with the lowest forms relaxed in r²SCAN. The orientation and termination were chosen, and the interface was kept sharp."}, "doubts": ["Some of these results are doubtful; see the notes after them."], "in_the_perfect_crystal": [{"form": "in place of Ir", "r²SCAN": {"site_without_the_guest": {"neighbours": "12 Ir at a mean 2.72 Å", "Voronoi_volume_A3": 14.2}, "guest_to_neighbours_A": {"Ir": [2.81, 2.81, 2.81, 2.81, 2.81, 2.81, 2.81, 2.81, 2.81, 2.81, 2.81, 2.81]}, "guest_Voronoi_volume_A3": 15.7, "largest_move_of_the_host_A": 0.09, "guest_Bader_charge_e": 1.69}}], "at_the_interface": [{"form": "off its site, 0.6 Å from the plane, towards the SiO2, with one Ir site left empty 1.6 Å away", "such_places_per_nm2": 1.2, "r²SCAN": {"site_without_the_guest": {"neighbours": "2 O at a mean 2.54 Å and 9 Ir at a mean 2.70 Å", "Voronoi_volume_A3": 14.3}, "guest_off_that_site_A": 1.56, "guest_to_neighbours_A": {"O": [2.3, 2.31, 2.46, 2.47, 2.71], "Si": [2.94, 3.23, 3.54], "Ir": [3.04, 3.08, 3.13, 3.16, 3.3, 3.31]}, "guest_Voronoi_volume_A3": 16.4, "largest_move_of_the_host_A": 0.93, "guest_Bader_charge_e": 2.48, "segregation_energy_eV": -8.01}}, {"form": "in place of Ir, 0.4 Å from the plane, towards the SiO2", "such_places_per_nm2": 1.2, "r²SCAN": {"site_without_the_guest": {"neighbours": "2 O at a mean 2.61 Å and 9 Ir at a mean 2.70 Å", "Voronoi_volume_A3": 14.7}, "guest_off_that_site_A": 1.42, "guest_to_neighbours_A": {"O": [2.3, 2.41, 2.48, 2.5, 2.56, 2.76], "Si": [2.9, 3.09], "Ir": [2.98, 2.99, 3.07, 3.11, 3.24, 3.29]}, "guest_Voronoi_volume_A3": 15.6, "largest_move_of_the_host_A": 0.99, "guest_Bader_charge_e": 2.45, "segregation_energy_eV": -7.65}}, {"form": "interstitial, 1.6 Å from the plane, towards the SiO2", "such_places_per_nm2": 1.2, "r²SCAN": {"nearest_site_of_the_clean_cell_A": 1.95, "guest_to_neighbours_A": {"O": [2.23, 2.36, 2.42, 2.61, 2.65, 2.73], "Ir": [2.72], "Si": [3.01, 3.17, 3.2, 3.26]}, "guest_Voronoi_volume_A3": 14.7, "largest_move_of_the_host_A": 1.06, "guest_Bader_charge_e": 2.57, "segregation_energy_eV": -7.64}}, {"form": "off its site, 0.6 Å from the plane, towards the SiO2, with one Ir site left empty 1.6 Å away", "such_places_per_nm2": 1.2, "r²SCAN": {"site_without_the_guest": {"neighbours": "1 O at a mean 2.15 Å and 9 Ir at a mean 2.71 Å", "Voronoi_volume_A3": 14.3}, "guest_off_that_site_A": 1.57, "guest_to_neighbours_A": {"O": [2.31, 2.33, 2.37, 2.59, 2.73], "Si": [2.85, 3.4], "Ir": [2.94, 3.05, 3.11, 3.21, 3.27, 3.41]}, "guest_Voronoi_volume_A3": 16.3, "largest_move_of_the_host_A": 0.84, "guest_Bader_charge_e": 2.48, "segregation_energy_eV": -7.61}}, {"form": "interstitial, 1.5 Å from the plane, towards the SiO2", "such_places_per_nm2": 1.2, "r²SCAN": {"nearest_site_of_the_clean_cell_A": 1.85, "guest_to_neighbours_A": {"O": [2.22, 2.4, 2.43, 2.66, 2.71, 2.71, 2.76], "Ir": [2.67], "Si": [2.95, 3.0, 3.13, 3.35]}, "guest_Voronoi_volume_A3": 14.2, "largest_move_of_the_host_A": 1.02, "guest_Bader_charge_e": 2.54, "segregation_energy_eV": -7.05}}], "lowest_form": {"segregation_energy_eV": {"r²SCAN": -8.01, "PBEsol": -7.49, "RPBE": -6.94}, "agreement": "The methods agree on the sign. In r²SCAN, PBEsol and RPBE the interface binds the guest. They span 1.07 eV, or 13% of the largest."}, "cohesion": {"method": "The cell is parted between its two materials by 13 Å of vacuum, with a dipole correction, and relaxed. The change in the work of separation is the guest's energy on the faces less that in its lowest form at the interface (Rice and Wang's measure), so a positive one strengthens it and a negative one embrittles it. This is ideal brittle parting, with no plasticity, and it matters only as far as the guest gathers there. r²SCAN relaxed 3 of the potential's forms on the faces. Some places that would also draw an added Ir atom out of the perfect crystal aren't counted for an added guest. The two materials stay joined at the cell's second interface.", "lab_check": "This sort missed its lab check, of the sign of a guest's effect on adhesion. With the guest in the lowest form that counted on either face, r²SCAN (in some cases r²SCAN+rVV10) had the right sign in 12 of 13 cases where it lowers a measured adhesion, and in 6 of 11 where it raises one (3 of 11 before we found values on oxides' faces unsound, and stopped counting them). With the guest kept on the wire's face those were 9 of 13 and 9 of 11. Most of the measurements are loose, and a bare face can be far more reactive than a real one.", "doubts": ["The bare oxygen-rich face is far more reactive than a real one, and the lowest way of pairing its oxygens wasn't searched for.", "Some of these results are doubtful; see the notes after them."], "with_the_guest_on_the_face_of_the_wire": {"form": "in place of Ir, 0.9 Å beyond the outermost plane of the face of Ir", "r²SCAN": {"site_without_the_guest": {"neighbours": "9 Ir at a mean 2.71 Å"}, "guest_off_that_site_A": 0.89, "guest_to_neighbours_A": {"Ir": [2.92, 2.92, 2.93, 2.93, 2.93, 2.93, 3.37, 3.38, 3.4]}, "largest_move_of_the_host_A": 0.08, "guest_Bader_charge_e": 1.87, "change_in_work_function_eV": -1.1, "segregation_energy_eV": -4.58}, "change_in_work_of_separation_eV_per_guest": {"r²SCAN": 3.43, "PBEsol": 3.08, "RPBE": 2.97}, "at_this_coverage": {"r²SCAN": {"J_m2": 0.66, "percent_of_the_clean_work": 18.9}}, "agreement": "The methods agree on the sign. In r²SCAN, PBEsol and RPBE it raises the work of this parting, which may not be the easiest. They span 0.46 eV, or 13% of the largest."}, "with_the_guest_on_the_face_of_the_other_material": "No value is given. That parting may be the easier one.", "notes_on_the_results": {"doubts": ["So its faces are metastable, and the value of a guest that disturbs them is unsure by up to about 3.6 eV."]}}, "structure": {"about": "The lowest form at the interface, relaxed in r²SCAN, in Å, from the guest outwards. The interface is normal to z.", "cell": [[9.515, 2.354, 0.0], [-6.797, 7.063, 0.0], [0.9, 0.048, 23.887]], "atoms": "Th 0.00 0.00 0.00; O 2.24 0.30 0.41; O -0.08 2.30 0.20; O -1.22 -2.08 0.45; O -2.40 0.13 0.56; O 1.24 -1.33 2.00; Si -2.26 -1.27 1.39; O -1.22 -0.83 2.59; Ir -1.37 -2.22 -1.57; Ir 1.41 -2.21 -1.62; Ir -2.73 0.17 -1.52; Ir 2.72 0.19 -1.59; Si 2.76 -0.88 1.43; Ir -1.35 2.56 -1.59; Ir 1.34 2.58 -1.58; Si 0.16 -1.42 3.24; Si -0.46 3.54 1.27; Ir 0.02 -1.38 -3.68; O -1.72 2.92 2.08; Ir -1.30 0.94 -3.70; Ir 1.36 0.95 -3.70; O 3.58 -1.99 0.65; O 3.47 -0.10 2.63; O 0.75 3.69 2.27; O 1.61 1.81 3.79; O 0.53 -0.44 4.45; O -3.54 -2.04 1.91; Ir -2.67 -1.39 -3.69; Ir 4.01 -2.14 -1.42; O -0.04 -2.91 3.79; Ir 2.74 -1.38 -3.71; Ir 0.04 3.30 -3.73; Si -3.15 2.71 2.82; Ir -4.03 2.56 -1.57; Si 1.82 3.34 3.38; O -3.16 1.42 3.81; Si 0.88 1.03 5.00; O -4.28 2.50 1.68; O -5.32 0.26 0.52; Ir -1.32 -3.77 -3.66; Ir 1.38 -3.78 -3.74; Ir -4.05 0.93 -3.66; Ir 4.11 0.97 -3.69; Ir -5.41 0.18 -1.47; Ir -2.68 3.32 -3.68; Ir 5.44 0.18 -1.58; O -0.42 1.81 5.52; Si 4.97 0.15 3.17; O 3.40 -3.03 3.75; Si -5.62 1.64 1.33; Ir -1.31 -0.62 -5.90; O -4.46 -0.89 4.07; Ir 1.41 -0.62 -5.91; Si -3.77 0.35 4.85; Ir 0.05 1.73 -5.93; O -2.54 -0.22 5.74; Si -0.70 -3.66 5.09; O 1.52 4.30 4.64; O 1.90 0.92 6.23; O -1.93 -2.78 5.65; Ir 0.06 -2.98 -5.92; O 3.18 -1.30 5.70; O 6.33 -2.17 0.42; Ir -2.67 1.74 -5.91; Ir 5.46 -1.41 -3.69; Ir 2.78 1.74 -5.90; O 5.29 -1.18 4.02; Si 4.24 -2.13 4.82; O -6.22 1.23 2.79; Si -1.97 -1.46 6.61; Ir -2.66 -2.97 -5.91; O -6.67 2.55 0.49; Ir -4.02 -0.61 -5.92; Ir 2.77 -2.97 -5.94; O -0.44 -1.31 7.09; Ir 4.13 -0.62 -5.91; Ir 6.75 -2.17 -1.53; Si -0.83 2.94 6.59; Ir -1.31 4.09 -5.90; Ir 1.42 4.08 -5.91; O 0.42 -3.90 6.22; Ir -6.73 2.56 -1.49; Si 2.78 -0.26 6.87; O -4.96 0.96 5.76; Ir -6.77 0.95 -3.64; Ir 0.07 0.15 -8.12; O 0.45 3.58 7.32; Ir -5.38 1.74 -5.91; O -1.80 2.35 7.72; O 5.15 -3.00 5.79; O 1.94 -0.95 8.05; O 4.09 0.46 7.44; Ir -1.28 -2.19 -8.14; Ir 1.43 -2.20 -8.14; Ir -2.64 0.16 -8.15; O -2.90 -1.64 7.90; Si 0.44 -1.42 8.45; Ir 2.79 0.17 -8.13; Ir -1.28 2.52 -8.16; Ir 1.43 2.51 -8.15; Si -5.60 1.92 6.90; O -4.39 2.58 7.69; Si 1.47 3.30 8.55; Ir -4.00 -2.19 -8.14; Ir -3.99 2.51 -8.12; Ir 4.15 -2.19 -8.15; O -0.38 -0.40 9.43; Si -3.10 2.73 8.59; O 1.19 1.90 9.31; O 0.64 -2.81 9.28; Ir -5.37 0.16 -8.10; Si 5.18 0.53 8.61; O -6.56 1.11 7.92; O -3.07 1.57 9.77; Ir 0.09 -1.39 -10.36; O 3.70 -2.93 9.38; Ir -1.25 0.96 -10.40; Ir 1.46 0.97 -10.38; O -4.58 -0.57 9.64; O 1.19 4.48 9.70; Ir -2.62 -1.38 -10.39; Ir 2.80 -1.41 -10.35; Ir 0.10 3.30 -10.33; Ir -6.72 2.52 -8.14; O 5.23 -0.82 9.48; Ir 6.88 -2.19 -8.12; Ir -1.24 -3.75 -10.33; Ir -3.99 0.95 -10.28; Ir 1.45 -3.74 -10.40; Ir 4.17 0.93 -10.31; Ir -2.61 3.31 -10.40; Ir -0.36 -0.54 11.36; Ir 1.06 1.77 11.31; Ir -1.75 1.76 11.38; Ir 2.39 -0.57 11.41; Ir 0.98 -2.90 11.26; Ir 5.54 -1.41 -10.32; Ir -3.11 -0.64 11.41; Ir -1.70 -2.91 11.43; Ir 3.76 1.75 11.35; Ir -0.29 4.11 11.38; Ir 3.71 -2.91 11.35; Ir -4.41 1.78 11.40; Ir -6.70 0.97 -10.38; Ir 5.10 -0.64 11.42; Ir -7.13 1.79 11.39"}, "notes_on_the_results": {"doubts": ["A form that counts at the interface moves three or more of the host's atoms by over 0.6 Å in this narrow cell, so its energy may depend on the coverage. "]}, "run_times": ["relaxations with the learned potential PET-MAD, which propose the guest's sites, 3 runs (108 to 146 atoms): 124 to 1,227 s each on 16 vCPUs (AMD EPYC, Intel Xeon).", "r²SCAN relaxation, 4 runs (108 to 109 atoms): 135 to 520 s each on 8 vCPUs (AMD EPYC).", "r²SCAN single point, with a search for lower electronic states, in the DFT code, 2 runs (108 atoms): 302 to 308 s each on 16 vCPUs (AMD EPYC).", "PBEsol stresses of the perfect crystal, for its lattice, in the DFT code (1 atoms): 5 s on 16 vCPUs (AMD EPYC).", "PBEsol single point, with a search for lower electronic states, in the DFT code (108 atoms): 152 s on 16 vCPUs (AMD EPYC).", "PBEsol single point, with a search for lower electronic states, in the DFT code, 5 runs (108 to 146 atoms): 22 to 41 s each on one H200.", "RPBE stresses of the perfect crystal, for its lattice, in the DFT code (1 atoms): 5 s on 16 vCPUs (AMD EPYC).", "RPBE single point, with a search for lower electronic states, in the DFT code (108 atoms): 201 s on 16 vCPUs (AMD EPYC).", "RPBE single point, with a search for lower electronic states, in the DFT code, 3 runs (108 to 146 atoms): 26 to 38 s each on one H100.", "r²SCAN relaxation (146 atoms): 18 s on one H100.", "r²SCAN relaxation, 11 runs (146 to 147 atoms): 462 to 1,014 s each on 16 vCPUs (AMD EPYC, Intel Xeon).", "r²SCAN single point, with a search for lower electronic states, in the DFT code, 8 runs (146 to 147 atoms): 53 to 79 s each on one H200.", "r²SCAN relaxation, 8 runs (146 to 147 atoms): 22 to 52 s each on one H200.", "RPBE single point, with a search for lower electronic states, in the DFT code, 2 runs (146 atoms): 29 to 50 s each on one H200."]}